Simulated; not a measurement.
{"title": "A matched pair for the selective deposition of HfO₂: Hf(NO₃)₄, with aniline as the inhibitor, on Ru(0001) and on HfO₂", "precursor": "Hf(NO₃)₄ [tetrakis(nitrato)hafnium]", "inhibitor": "aniline", "co-reactant": "H₂O [water]", "series": ["Selective deposition: each precursor, after aniline, on two surfaces. The first is bare Ru(0001), and the second is amorphous HfO₂ with 6.7 OH per nm²", "Selective deposition: Hf(NO₃)₄ [tetrakis(nitrato)hafnium], after each inhibitor, on two surfaces. The first is bare Ru(0001), and the second is amorphous HfO₂ with 6.7 OH per nm²"], "method": "Plane-wave PAW DFT, on periodic slabs. Learned potentials quenched any glass and proposed the poses and paths, and r²SCAN+rVV10 refined the lowest, so it gives the structures, bond lengths and charges. The other functionals' energies are single points on those structures, with hybrids only where the slab has a gap. A lower pose or path may exist, and only a few sorts of first reaction were searched. On a layer those were up to three sorts at what is left of the surface, and one attack on the inhibitor.", "known_errors": "Such calculations failed our test of whether they predict a measured selectivity. A kinetic rule, which we fixed beforehand, turned their energies into a call of growth on one surface, on the other, or with no selectivity. It was right for 22 of 50 published cases (44%), where always saying “no selectivity” is right for 25. Of the 25 selective cases it got 6 and had 3 backwards, and it called 9 of the other 25 selective. Where all the functionals agreed it was right for 19 of 38. On 24 further cases it got 11, as does that same guess. This tests the slabs, the energies and that rule together, and says nothing of any one energy's accuracy. The simpler comparisons of rates that are given here weren't tested themselves, and neither they nor the methods' agreement should be read as a forecast of whether or where a film grows. Each surface is one small, ideal patch, which is taken to stay as it is. A rate is that of the most reactive site that was found, however scarce, so a face with few such sites can seem as reactive as one with many. Steps, grain boundaries, dirt, later reactions, the precursor's decomposition in the gas and the growth of nuclei are left out, so a ratio of first steps' rates isn't a film's selectivity. This method's transition states missed our check against measurements: r²SCAN+rVV10 put 18 of 19, mostly of small molecules on silicon and metals, lower against the gas than experiments do, and was off by 0.38 eV on average (76% of their mean size, or 3.7 decades in a rate at 250 °C), and rev-vdW-DF2 by 0.30 eV (59%). A second check judged r²SCAN+rVV10's mean errors by pass marks that we fixed beforehand. Its measurements are mostly of small molecules, and its desorptions mostly of weakly bound ones, near 200 K. The 55 free-energy barriers to desorption from metals were 22% off, mostly too high, which passes, but is no better than guessing one value for all (rev-vdW-DF2 was 30% off, mostly too low, and misses). Without Au and Ag r²SCAN+rVV10's error is 32%, which would miss. The 31 on bare oxides and graphite were 18% off, which passes (rev-vdW-DF2 was 29% off, and misses). The 20 prefactors of desorption were 1.5 decades off, mostly too high, which only just passes, but is no better than guessing one value for all. The 16 free-energy barriers to a first reaction on metals were 26% off, mostly too low, which misses (rev-vdW-DF2 was 26% off, mostly too low, and misses). The 14 free-energy barriers to a layer's decomposition on metals were 51% off, mostly too high, which misses, and is no better than guessing one value for all (rev-vdW-DF2 was 50% off, and misses). The worst was four times too high, in a perfect layer that left its fragments no free site, and 3 more layers gave no value. The 10 chances that a precursor reacts at a collision were 4.2 decades off, too high in 8, which misses, and is no better than guessing one value for all (rev-vdW-DF2 was 4.0 decades off, too high in 8, and misses). About half of those references are our estimates from the dose that saturates a face, whereas the calculation is for its best site. The 12 chances that H₂ or CH₄ reacts at a collision with a metal were 1.6 decades off, too high in 12, which passes (rev-vdW-DF2 was 1.0 decades off, too high in 10, and passes). The 43 full layers' densities were 27% off, which misses. On metals the outcome was right for 42 of 43 molecules that react on heating, and 18 of 27 that leave whole, which misses. Another 5 of its slowest cases hadn't ended. No rate was checked for a precursor of Mo, Ru or Hf, on a native oxide, or for any precursor on a layer.", "definitions": "Energies are electronic ones, in eV, with no zero-point term. A binding energy, a top and a reaction energy count from the surface and the molecule apart, and are negative where they lie lower. A reaction's top is its highest saddle, or what stands in for one, and its products may lie higher still. Its barrier is that top above the whole molecule's bound state, as it's given. No barrier was searched between that state and the gas or a path's start, so the desorption barrier is taken as the binding's size. A reaction's values are those of the site where its path was followed, and its product may lie lower at another. A table of the fastest reaction's rates takes each method's own fastest at each temperature. But on a layer each reaction's way in from the gas was followed too, and gives the top where it's the harder step. A layer's loss counts from the intact layer, with any co-reactant apart. It's that of one of the better-held molecules, so a weaker one may go sooner, and the last ones later. A method that has no value for it is given r²SCAN+rVV10's in the fates. Those and the uptakes are a freshly dosed layer's, before any co-reactant. A star marks what is bound to the surface, and ·H a molecule or ligand that has taken up a hydrogen.", "rates": {"about": "Rates are by transition-state theory, from each named method's energies on r²SCAN+rVV10's structures, with a value for each temperature. The spread is the range of the methods' logarithms. rev-vdW-DF2 and optB88-vdW are close kin, so their agreement shows little. Gases are ideal, with their translation, rigid rotation, symmetry number and spin. Calculated vibrations are r²SCAN+rVV10's harmonic ones, of the whole molecule and of the surface's light atoms that it engages. A small imaginary one counts as real, and any under 50 cm⁻¹ is raised to that. Estimated vibrations come from a rule of ours, which turns a gas's rigid motions into soft vibrations and is fitted to calculated ones, so their prefactors are only typical ones. On 919 calculated states, most of them outside that fit, it misses the free energy's thermal part by 12% on average (about 13-fold in a rate at 280 °C), and by far more with bulky ligands, so it's shifted to match a like calculated state where there is one. For a bulky precursor that is bonded or reacting on an insulator's layer, that shift instead comes from fits of ours to how tightly its structure is held, made on about 4,000 calculated states. With each face left out in turn, they miss those states' thermal part by 5% on average (about threefold in a rate at 250 °C). They're less sure in the most crowded states, and at a top that is no saddle. On a conductor's layer the same fits are used, and are less sure, since they were made on insulators. They're corrected there by half of their mean miss on the clean face, for that precursor or else for others. Every site is taken to cover 0.2 nm², to match the calculated one, to ignore its neighbours and to trap each molecule that strikes it while it's empty. Desorption follows from that by detailed balance. “At once” marks a constant over kT/h, about 10¹³ s⁻¹, where this theory fails and no spread is given. A reaction's rate is how fast an unreacted site is converted for good, if that were its only reaction. A product can fall back until its by-product leaves, or until a further step uses it up, which is assumed to take a second. Only the time that a site spends unreacted is counted, so a rate can exceed that step's. A layer's group that leaves as a molecule counts as lost only once it's in the gas. An H atom that splits off an arriving molecule on a metal is assumed not to return. The rate includes the wait for a molecule, so it can't exceed the collisions, and methods that all reach that limit may still differ on the barrier. Tunnelling, other conformers and a weakly bound molecule's free gliding are left out, so the spread isn't the whole error. These are single steps on an ideal face, and not rates of growth.", "celsius": [150, 250, 350], "pressures_Pa": {"precursor": 10, "inhibitor": 100, "co-reactant": 100}}, "surfaces": {"Ru(0001)": {"is": "bare Ru(0001)", "work_function_eV": {"r²SCAN+rVV10": 5.15}}, "HfO₂": {"is": "amorphous HfO₂ with 6.7 OH per nm²", "note": "This is one patch of 1.2 nm² of one glass, whose sites differ from each other and from other patches'.", "slab's_band_edges_from_the_vacuum_eV": {"r²SCAN+rVV10": {"highest_filled": -5.69, "lowest_empty": -1.4}, "HSE06-D3(BJ)": {"highest_filled": -6.39, "lowest_empty": -1.07}}}}, "precursor_on_the_clean_surfaces": {"Ru(0001)": {"cell": "1.01 nm², 64 atoms before the gas, 3×3 k-points and 540 eV", "whole_molecule": "No adsorbed state in which it stays whole is given.", "fastest_reaction_by_r²SCAN+rVV10_at_250_C": {"equation": "Hf(NO₃)₄ → HfN₄O₁₁* + O*, in which further bonds part too", "doubts": ["Some of these results are doubtful; see the notes after them."], "sort": "scission of its N–O bond", "bader_charge_of_the_gas's_atoms_at_its_end_e": -2.64, "reaction_energy_eV": {"r²SCAN+rVV10": -7.15, "rev-vdW-DF2": -6.37, "optB88-vdW": -6.58, "spread": "0.78 eV (11%)"}, "vibrations": "calculated", "notes_on_the_results": {"doubts": ["No barrier was found on the path to its product, so its rate is an upper limit.", "Bonds other than its own changed too, and the energies include that."]}}, "notes_on_the_results": {"doubts": ["No bound state of the whole molecule was found, as the poses that DFT relaxed reacted."]}}, "HfO₂": {"cell": "1.19 nm², 105 atoms before the gas, 1×1 k-points and 540 eV", "doubts": ["Some of these results are doubtful; see the notes after them."], "whole_molecule": {"held_by": "1 bond between its Hf and the face's O, 1 bond between its O and the face's Hf and 3 hydrogen bonds between its O and the face's H", "shortest_distances_Å": {"its Hf to the face's O": 2.08, "its O to the face's Hf": 2.61, "its O to the face's H": 1.91}, "its_most_stretched_bond": "Hf–O, by 6%", "bader_charge_of_the_bound_molecule_e": -0.21, "binding_energy_eV": {"r²SCAN+rVV10": -2.53, "rev-vdW-DF2": -2.03, "optB88-vdW": -2.38, "HSE06-D3(BJ)": -2.46, "ωB97M-V": -2.56, "spread": "0.53 eV (21%)"}, "vibrations": "calculated", "desorption": {"log10_prefactor_per_second_at_250_C": 20.7, "log10_rate_constant_per_second": {"r²SCAN+rVV10": [-8.3, -2.8, 1.0], "rev-vdW-DF2": [-2.4, 2.0, 5.0], "optB88-vdW": [-6.6, 2.2], "HSE06-D3(BJ)": [-7.5, -2.1], "ωB97M-V": [-8.7, -3.1, 0.7]}}}, "fastest_reaction_by_r²SCAN+rVV10_at_250_C": {"equation": "O–H* + Hf(NO₃)₄ → O–Hf(NO₃)₃* + HNO₃", "sort": "exchange of its NO₃ with the face's O–H", "lengths_at_its_top_Å": {"O–H, parting": 0.97, "H–O, forming": 1.98, "Hf–O, forming": 2.17}, "reaction_energy_with_the_by_product_in_the_gas_eV": {"r²SCAN+rVV10": -1.39, "rev-vdW-DF2": -1.08, "optB88-vdW": -1.32, "HSE06-D3(BJ)": -1.43, "ωB97M-V": -1.44, "spread": "0.36 eV (26%)"}, "desorption_barrier_of_the_by_product_eV": {"r²SCAN+rVV10": 0.4, "rev-vdW-DF2": 0.23, "optB88-vdW": 0.39, "HSE06-D3(BJ)": 0.26, "ωB97M-V": 0.46, "spread": "0.23 eV (58%)"}, "vibrations": "calculated", "log10_prefactor_per_second_at_250_C": 13.1}, "other_reactions": [{"equation": "Hf(NO₃)₄ → Hf(NO₃)₃* + NO₃* (one of its paths)", "doubts": ["Some of these results are doubtful; see the notes after them."], "r²SCAN+rVV10": {"reaction_energy_eV": -2.81}, "notes_on_the_results": {"doubts": ["At 250 °C its product mostly falls back.", "Its saddle is that of one stage of the reaction, and wasn't joined to the reactants and the product, so a higher one may lie on the way."]}}, {"equation": "Hf(NO₃)₄ → Hf(NO₃)₃* + NO₃* (one of its paths)", "notes_on_the_results": {"doubts": ["No path was found."]}}], "notes_on_the_results": {"doubts": ["The lowest pose, at -2.86 eV in r²SCAN+rVV10, has one of the molecule's own bonds open. It isn't taken as the bound molecule, as a reaction's path opens such a bond on its way. That can be easy, and a molecule that settles in that pose is held more firmly, and may face higher barriers, than is given.", "No result was reached for scission of its Hf–NO₃ bond, which might be fast."]}}}, "inhibitor_on_the_clean_surfaces": {"Ru(0001)": {"cell": "1.01 nm², 64 atoms before the gas, 3×3 k-points and 510 eV", "whole_molecule": {"held_by": "3 bonds between its C and the face's Ru and 1 bond between its N and the face's Ru", "shortest_distances_Å": {"its C to the face's Ru": 2.15, "its N to the face's Ru": 2.21}, "its_most_stretched_bond": "C–C, by 4%", "bader_charge_of_the_bound_molecule_e": -0.29, "binding_energy_eV": {"r²SCAN+rVV10": -3.48, "rev-vdW-DF2": -3.03, "optB88-vdW": -2.75, "spread": "0.73 eV (21%)"}, "vibrations": "calculated", "desorption": {"log10_prefactor_per_second_at_250_C": 19.0, "log10_rate_constant_per_second": {"r²SCAN+rVV10": [-22.2, -14.3, -8.9], "rev-vdW-DF2": [-16.8, -10.0, -5.3], "optB88-vdW": [-13.5, -7.2, -3.0], "spread": [8.7, 7.1, 5.9]}}}, "fastest_reaction_by_r²SCAN+rVV10_at_250_C": {"equation": "aniline → NHPh* + H*, by N–H scission", "doubts": ["Some of these results are doubtful; see the notes after them."], "sort": "scission of its N–H bond", "lengths_at_its_top_Å": {"N–H, parting": 1.45}, "bader_charge_of_the_gas's_atoms_at_its_end_e": -1.01, "reaction_energy_eV": {"r²SCAN+rVV10": -3.47, "rev-vdW-DF2": -3.03, "optB88-vdW": -2.73, "spread": "0.74 eV (21%)"}, "vibrations": "calculated and estimated", "log10_prefactor_per_second_at_250_C": 13.3, "notes_on_the_results": {"doubts": ["By r²SCAN+rVV10 at 250 °C its H could return within a second, so its rate holds only if that H is carried off.", "Its reaction energy is that of a lower form of the product, to which no way was calculated."]}}, "other_reactions": [{"equation": "aniline → C₆H₆N* + H*, by C–H scission", "r²SCAN+rVV10": {"reaction_energy_eV": -3.14}}]}, "HfO₂": {"cell": "1.19 nm², 105 atoms before the gas, 1×1 k-points and 540 eV", "whole_molecule": {"held_by": "1 bond between its N and the face's Hf and 1 hydrogen bond between its H and the face's O", "shortest_distances_Å": {"its N to the face's Hf": 2.45, "its H to the face's O": 1.93}, "bader_charge_of_the_bound_molecule_e": 0.05, "binding_energy_eV": {"r²SCAN+rVV10": -1.4, "rev-vdW-DF2": -1.18, "optB88-vdW": -1.42, "HSE06-D3(BJ)": -1.54}, "vibrations": "calculated", "desorption": {"log10_prefactor_per_second_at_250_C": 18.3, "log10_rate_constant_per_second": {"r²SCAN+rVV10": [3.1, 6.0, 8.0], "rev-vdW-DF2": [5.7, 8.1, 9.7], "optB88-vdW": [2.8, 5.8, 7.8], "HSE06-D3(BJ)": [1.4, 4.7, 6.9], "ωB97M-V": [1.9, 5.1, 7.2], "spread": [4.3, 3.4, 2.8]}}}, "fastest_reaction_by_r²SCAN+rVV10_at_250_C": {"equation": "OH* + aniline → NHPh* + H₂O", "sort": "condensation of its N–H with the face's O–H group", "lengths_at_its_top_Å": {"N–H, parting": 1.44, "H–O, forming": 1.11, "Hf–N, forming": 2.28}, "reaction_energy_with_the_by_product_in_the_gas_eV": {"r²SCAN+rVV10": 0.28, "rev-vdW-DF2": 0.39, "optB88-vdW": 0.29, "HSE06-D3(BJ)": 0.1, "ωB97M-V": 0.25, "spread": "0.29 eV (104%)"}, "desorption_barrier_of_the_by_product_eV": {"r²SCAN+rVV10": 0.63, "rev-vdW-DF2": 0.58, "optB88-vdW": 0.65, "HSE06-D3(BJ)": 0.58, "ωB97M-V": 0.6, "spread": "0.07 eV (11%)"}, "vibrations": "calculated", "log10_prefactor_per_second_at_250_C": 13.2}, "other_reactions": [{"equation": "aniline → aniline*, which only swaps a proton with the face", "doubts": ["Some of these results are doubtful; see the notes after them."], "r²SCAN+rVV10": {"reaction_energy_eV": -1.37}, "notes_on_the_results": {"doubts": ["At 250 °C its product mostly falls back.", "Its saddle is very loose, or another motion's.", "Bonds other than its own changed too, and the energies include that.", "Its product is the whole molecule again, so its energy is no scission's, and its rate is only that of the swap."]}}]}}, "inhibitor_layers": {"Ru(0001)": {"form": "a layer of C₆H₆N from aniline, held by N–Ru and C–Ru bonds (aniline → C₆H₆N* + ½ H₂)", "molecules_in_the_cell": 3, "molecules_per_nm2": 1.9, "height_Å": 2.6, "bonds_to_the_face": {"N–Ru": {"for_each_molecule": 1.0, "mean_Å": 2.14}, "C–Ru": {"for_each_molecule": 4.7, "mean_Å": 2.28}}, "share_of_the_face_hidden_from_above": 0.74, "widest_opening_from_above_Å": 3.6, "widest_opening_with_one_missing_Å": 6.8, "energy_of_adding_the_first_eV": {"r²SCAN+rVV10": -2.85, "rev-vdW-DF2": -2.47, "optB88-vdW": -2.26, "spread": "0.59 eV (21%)"}, "loss_by_H₂O": {"equation": "C₆H₆N* + H₂O → aniline + OH*", "doubts": ["Some of these results are doubtful; see the notes after them."], "note": "In r²SCAN+rVV10 its top is crossed far faster than this, and the rate is set by the escape of what leaves.", "reaction_energy_with_the_by_product_adsorbed_eV": {"rev-vdW-DF2": -0.86, "optB88-vdW": -0.87}, "reaction_energy_with_the_by_product_in_the_gas_eV": {"r²SCAN+rVV10": 2.12, "rev-vdW-DF2": 1.84, "optB88-vdW": 1.59, "spread": "0.53 eV (25%)"}, "the_same_with_the_product_settled_to_a_lower_form_which_the_rates_do_not_use_eV": {"r²SCAN+rVV10": 1.93, "rev-vdW-DF2": 1.71}, "vibrations": "calculated", "notes_on_the_results": {"doubts": ["The layer is crowded, in that its weakest molecule gains 0.5 eV less than a lone one in r²SCAN+rVV10. Any one molecule's loss can relieve that, so a fast loss may only thin the layer."]}}}, "HfO₂": {"form": "a layer of C₆H₆N from aniline, held by N–Hf bonds, in place of some of the face's OH (aniline + OH* → C₆H₆N* + H₂O)", "molecules_in_the_cell": 5, "molecules_per_nm2": 4.2, "height_Å": 4.2, "bonds_to_the_face": {"N–Hf": {"for_each_molecule": 1.6, "mean_Å": 2.26}}, "share_of_the_face_hidden_from_above": 0.95, "widest_opening_from_above_Å": 1.2, "widest_opening_with_one_missing_Å": 2.3, "face's_protons_left_in_the_cell": {"O–H": 3}, "energy_of_adding_the_first_eV": {"r²SCAN+rVV10": 0.23, "rev-vdW-DF2": 0.34, "optB88-vdW": 0.24, "HSE06-D3(BJ)": 0.04, "ωB97M-V": 0.19, "spread": "0.30 eV (130%)"}, "loss_by_heat": {"equation": "C₆H₆N* + H* → aniline", "doubts": ["Some of these results are doubtful; see the notes after them."], "reaction_energy_with_the_by_product_in_the_gas_eV": {"r²SCAN+rVV10": 1.11, "rev-vdW-DF2": 0.84, "optB88-vdW": 1.06, "HSE06-D3(BJ)": 1.26, "ωB97M-V": 1.13, "spread": "0.42 eV (38%)"}, "vibrations": "calculated and estimated", "log10_rate_per_molecule_per_second": {"r²SCAN+rVV10": [4.8, 6.9], "rev-vdW-DF2": [4.3, 6.7, 8.0], "optB88-vdW": [0.9, 4.2, 6.4], "HSE06-D3(BJ)": [0.2, 3.6, 5.9], "ωB97M-V": [0.3, 3.7, 6.0]}, "notes_on_the_results": {"doubts": ["A stretch of its way has no located saddle, and a higher one may lie there.", "Its top has no imaginary vibration among the atoms that were moved, so it's very flat, or needs more of the face to move.", "The layer is crowded, in that its weakest molecule gains 0.5 eV less than a lone one in r²SCAN+rVV10. Any one molecule's loss can relieve that, so a fast loss may only thin the layer."]}}, "loss_by_H₂O": {"equation": "C₆H₆N* + H₂O → aniline + OH*", "doubts": ["Some of these results are doubtful; see the notes after them."], "reaction_energy_with_the_by_product_in_the_gas_eV": {"r²SCAN+rVV10": -0.2, "rev-vdW-DF2": -0.23, "optB88-vdW": -0.03, "HSE06-D3(BJ)": 0.04, "ωB97M-V": -0.04, "spread": "0.27 eV (135%)"}, "vibrations": "calculated", "notes_on_the_results": {"doubts": ["A stretch of its way has no located saddle, and a higher one may lie there.", "One of its bonds parts where no saddle was located, so its saddle is that of another stage.", "The layer is crowded, in that its weakest molecule gains 0.5 eV less than a lone one in r²SCAN+rVV10. Any one molecule's loss can relieve that, so a fast loss may only thin the layer."]}}, "notes_on_the_results": {"doubts": ["At 200 °C, with the inhibitor at 100 Pa and what it gives off at 0.1 Pa, this layer's free energy is about 1.2 eV a cell above that of the clean face, by r²SCAN+rVV10 and a lone molecule's thermal terms. So it would fill only with more of the inhibitor, or less of that gas."]}}}, "precursor_on_a_full_layer": {"Ru(0001)": {"not_searched": ["No further reaction was searched, since in the learned potential the precursor reacts freely with the face itself."], "whole_molecule": {"held_by": "bonding of its N to the face's Ru, bonding of its O to the face's Ru and hydrogen bonding of its O to an inhibitor's H", "shortest_distances_Å": {"its O to the face's Ru": 2.1, "its N to the face's Ru": 2.15}, "height_of_its_Hf_above_the_undisturbed_layer's_highest_heavy_atom_Å": 1.6, "bader_charge_of_the_bound_molecule_e": -1.71, "binding_energy_eV": {"r²SCAN+rVV10": -3.63, "rev-vdW-DF2": -2.97, "optB88-vdW": -3.26, "spread": "0.66 eV (18%)"}, "vibrations": "estimated", "desorption": {"log10_prefactor_per_second_at_250_C": 21.1, "log10_rate_constant_per_second": {"r²SCAN+rVV10": [-21.6, -13.5, -7.9], "rev-vdW-DF2": [-13.7, -7.1, -2.6], "optB88-vdW": [-17.2, -9.9, -4.9], "spread": [7.9, 6.4, 5.3]}}}}, "HfO₂": {"note": "These take the layer as given, though r²SCAN+rVV10 doesn't show it to stay at 150 or 250 or 350 °C.", "cell": "1.19 nm², with 160 atoms in the slab and its layer, 1×1 k-points and a cutoff of 540 eV", "whole_molecule": {"held_by": "no bond or hydrogen bond, going by distances", "shortest_distances_Å": {"its O to an inhibitor's H": 2.51}, "height_of_its_Hf_above_the_undisturbed_layer's_highest_heavy_atom_Å": 1.4, "bader_charge_of_the_bound_molecule_e": -0.06, "binding_energy_eV": {"r²SCAN+rVV10": -0.51, "rev-vdW-DF2": -0.44, "optB88-vdW": -0.69, "HSE06-D3(BJ)": -0.52, "spread": "0.25 eV (49%)"}, "vibrations": "estimated", "desorption": {"log10_rate_constant_per_second": {"r²SCAN+rVV10": [12.9, "at once", "at once"], "rev-vdW-DF2": ["at once", "at once", "at once"], "optB88-vdW": [10.7, 12.1, 12.9], "HSE06-D3(BJ)": [12.8, "at once", "at once"]}}}}}, "precursor_on_a_layer_with_one_molecule_missing": {"Ru(0001)": {"not_searched": ["No further reaction was searched, since in the learned potential the precursor reacts freely with the face itself."], "whole_molecule": "No adsorbed state in which it stays whole is given.", "fastest_reaction_by_r²SCAN+rVV10_at_250_C": {"doubts": ["Some of these results are doubtful; see the notes after them."], "sort": "scission of its N–O bond", "lengths_at_its_top_Å": {"N–O, parting": 1.57}, "vibrations": "estimated", "notes_on_the_results": {"doubts": ["A constrained structure stands in for its transition state, so its rate is rough.", "Its top is a structure with its reacting bonds held near the proposed lengths, since DFT's own scan from there met no smooth crest (a tenth of such scans rose by over 0.2 eV and then fell).", "Other bonds changed too, or an inhibitor was pushed up, and the energies include that."]}}, "other_reactions": [{"equation": "Hf(NO₃)₄ → its products* (Hf–O parted, Hf–N parted, O–N parted and N–O parted)", "doubts": ["Some of these results are doubtful; see the notes after them."], "notes_on_the_results": {"doubts": ["No barrier was found.", "That nothing hinders its way from the gas is the learned potential's finding alone."]}}], "notes_on_the_results": {"doubts": ["No sound bound state of the whole precursor was found, but a pose reacted as DFT relaxed it."]}}}, "comparison": {"about": "These are calculated steps on ideal slabs, and no forecast of whether or where a film grows, even where the methods agree. A rule that we built on such steps called 22 of 50 published cases of selective deposition rightly (44%), where always saying “no selectivity” gets 25. What follows comes from the same states as the rates above. The precursor's uptake is how often an empty site gains it for at least a second. Where the bound molecule stays that long, every collision is assumed to count, less any that a calculated saddle before that state turns back. Otherwise it's the collisions times the chance of its likeliest reaction that leaves its central atom there. It has a range where a product can fall back or carry that atom off, or where the whole molecule, if it ignored its neighbours, would fill most sites but leaves within a second, as the further step that uses that state up takes a second or no time. Where r²SCAN+rVV10 has a by-product leave within that second, its calculated exit is the further step, and gives no range. By our own criterion the inhibitor stays where a lone molecule takes the layer's form within 100 s at 100 Pa, and then can't return to the gas within a second. A form that loses an H to a metal, or an acidic one to a bare metallic nitride's N or a metal's adsorbed O (whose hop to the metal is assumed), stays instead unless it's over 0.2 eV uphill in free energy, with that H adsorbed or gone as H₂ at 0.1 Pa, and always where we lack the H's energy. The layer is then taken to be complete, unless heat removes one of its molecules, or takes one over the top of a scission on a metal (other than a β hydrogen's), within a second, which may only thin it, and the precursor then has no rate. Nor has it where a form that wouldn't last crosses such a top, or loses one of two fragments other than H, sooner than it returns to the gas. Otherwise, where no form stays the surface is taken to be clean, though a few molecules may still break there, and where only another form does, whose layer wasn't calculated, the precursor has no rate. A layer is full by our own cut-off on what a further molecule gains, and a missing molecule's site is as it was before the inhibitor came. Further bonds, cross-links and reactions of a molecule's leftover ligands are left out, and only a few sorts of loss were searched. A form that has given off a by-product is assumed not to return, though on a hydroxylated oxide it might, by taking a neighbouring OH's proton.", "the_inhibitor's_fate": {"Ru(0001)": {"note": "These leave out its decomposition, which has no calculated rate.", "r²SCAN+rVV10": ["stays unless it decomposes", "stays unless it decomposes", "stays unless it decomposes"], "rev-vdW-DF2": ["stays unless it decomposes", "stays unless it decomposes", "stays unless it decomposes"], "optB88-vdW": ["stays unless it decomposes", "stays unless it decomposes", "stays unless it decomposes"]}, "HfO₂": {"r²SCAN+rVV10": ["thins or decomposes", "thins or decomposes", "thins or decomposes"], "rev-vdW-DF2": ["thins or decomposes", "thins or decomposes", "thins or decomposes"], "optB88-vdW": ["thins or decomposes", "thins or decomposes", "thins or decomposes"], "HSE06-D3(BJ)": ["thins or decomposes", "thins or decomposes", "thins or decomposes"], "ωB97M-V": ["reacts too slowly to stay", "thins or decomposes", "thins or decomposes"]}}, "log10_of_the_precursor's_uptake_on_Ru(0001)_over_that_on_HfO₂": {"without the inhibitor": {"r²SCAN+rVV10": [0.0, 0.0, 0.0], "rev-vdW-DF2": [0.0, 0.0, 0.1], "optB88-vdW": [0.0, 0.0, 0.0], "spread": [0.0, 0.0, 0.1]}}, "at_250_C": {"the inhibitor": "By r²SCAN+rVV10, on Ru(0001) the inhibitor stays unless it decomposes, and on HfO₂ it thins or decomposes. On Ru(0001) one more molecule would still lower the free energy, by about 0.2 eV, so a real layer may be denser, and may block better. On Ru(0001) no rate is given for the layer's loss by heat. On HfO₂ heat removes a better-held molecule of the layer in very roughly 10^-5 s (C₆H₆N* + H* → aniline, +1.1 eV). What that leaves can differ from the calculated gap. On HfO₂ H₂O removes a better-held molecule of the layer in very roughly 10^-4 s (C₆H₆N* + H₂O → aniline + OH*, -0.2 eV). What that leaves can differ from the calculated gap.", "without the inhibitor": "By r²SCAN+rVV10, on Ru(0001) the precursor is taken up by reacting (Hf(NO₃)₄ → HfN₄O₁₁* + O*, in which further bonds part too), at about 10^4 s⁻¹. On Ru(0001) DFT didn't search for a barrier on the way to that path's start, so the rate may be too high. On HfO₂ the precursor binds by 2.5 eV and stays, and is assumed to be taken up at every collision, which is an upper limit, as any barrier on its way in is left out. Its calculated uptake is within tenfold on the two by all 3 methods. It's over 1 s⁻¹ on both by all 3 methods."}}, "run_times": {"about": "Measured hours of all the calculations that this pair draws on, most of which other records share. A card is a GPU.", "programs": ["dft", "dft", "PET-MAD-S 1.6.0", "dft-python", "simple-dftd3 1.7"], "r²SCAN+rVV10": {"core_hours": 1561.26, "card_hours": 0.11}, "rev-vdW-DF2": {"core_hours": 162.06}, "optB88-vdW": {"core_hours": 138.6}, "HSE06-D3(BJ)": {"core_hours": 175.19, "card_hours": 0.15}, "ωB97M-V": {"core_hours": 268.26, "card_hours": 0.29}, "searches, and other runs": {"core_hours": 724.18, "card_hours": 0.4}}}